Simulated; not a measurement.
{"formula": "ZrB12", "space_group": "Fm-3m", "property": "electron–phonon coupling and superconductivity", "method": {"name": "Harmonic phonons and their coupling to the electrons by linear response in r²SCAN, without spin–orbit coupling, and then the isotropic Eliashberg equations, with an assumed μ* of 0.13, the conventional value (arXiv:cond-mat/9604124), which we take at the phonons' root mean square energy", "program": "dft", "known_error": "In our tests on 39 superconductors it gave 0.3 to 5.5 times the measured transition temperature, and typically 1.3 times, on 20 its λ was typically 1.5 times the value inferred from experiment, and a few metals that hardly superconduct, or don't, got transitions of up to 12 K."}, "notes": ["The mesh of phonons stands for a supercell 16 Å wide. The electrons' smearing of 0.4 eV, with which the phonons were calculated, can hide a weak charge-density wave. For the sums over the Fermi surface, the phonons and their coupling were interpolated onto a much denser mesh.", "Our own script gets the gap at 0 K, which is Δ and not 2Δ, from the isotropic transition by Mitrović's fit, the coherence length from that gap, and the penetration depth from λ and the plasma energy, as means over directions for a crystal without defects."], "values": {"electron_phonon_coupling_lambda": 0.7, "lambda_by_the_element_that_moves": {"Zr": 0.46, "B": 0.24}, "three_lowest_branches_share_of_lambda_percent": 66, "most_strongly_coupled_share_of_the_zone_that_gives_half_of_lambda_percent": 35, "superconducting_temperature_K": 5.2, "superconducting_temperature_at_other_mu_star_K": {"0.10": 7.1, "0.16": 3.7}, "superconducting_temperature_anisotropic_K": 5.2, "superconducting_temperature_by_mcmillans_formula_K": 6.3, "superconducting_temperature_by_allen_and_dynes_formula_K": 6.5, "superconducting_gap_meV": 0.81, "gap_spread_percent": 11, "london_penetration_depth_nm": 39, "coherence_length_nm": 180, "sommerfeld_coefficient_with_phonon_enhancement_mJ_per_K2_per_mol_of_formula_units": 4.9, "states_of_both_spins_at_fermi_level_per_eV_per_atom": 0.09, "plasma_energy_eV": 6.6, "root_mean_square_fermi_speed_1e6_m_per_s": 1.18, "coupling_weighted_logarithmic_mean_phonon_energy_meV": 20, "coupling_weighted_root_mean_square_phonon_energy_meV": 42, "lambda_times_mean_square_phonon_energy_meV2": 1300, "phonon_energy_below_which_half_of_lambda_lies_meV": 14, "highest_phonon_energy_meV": 140}, "measured": ["The measured resistivity is 17.95 μΩ cm, with a residual resistivity of 1.925 μΩ cm, at 300 K, by a four-lead method, on a single crystal (Lortz et al., arXiv:cond-mat/0502193, 2005).", "The measured superconducting critical temperature is 5.96 K, by resistivity, magnetisation and heat capacity, on a single crystal (Lortz et al., arXiv:cond-mat/0502193, 2005).", "The measured Sommerfeld coefficient is 4.42 mJ/K² per mole of formula units, at low temperatures, from the heat capacity, on a single crystal (Lortz et al., arXiv:cond-mat/0502193, 2005).", "A measured resistivity includes scattering by defects, and in a magnet by spins.", "A measured coefficient includes the enhancement of the electrons' mass by phonons and by spin fluctuations.", "Measured: Sommerfeld coefficient 0.34 mJ/(K² mol of atoms) (at low temperatures, from the heat capacity, on a single crystal).", "Measured: plasma energy 5.5 eV (at 25 K, by infrared reflectivity and ellipsometry, on a single crystal).", "Measured: plasma energy 5.5 eV (25 K, fit to reflectivity and ellipsometry).", "Measured: superconducting temperature 6 K (UB12 type, single crystal).", "Measured: superconducting temperature 5.82 K.", "Measured: superconducting temperature 5.85 K (UB12 type (D2b))."], "structure": {"cell": {"a": 7.393}, "sites": [["Zr", "4a", 0, 0, 0], ["B", "48i", 0.5, 0.1696, 0.1696]], "relaxed_in": "r²SCAN", "starting_structure": "a measured one from the Crystallography Open Database"}, "ground_state": {"method": "r²SCAN", "program": "dft", "energy_above_hull_meV_per_atom": 17, "magnetic_order": "none"}, "notes_on_the_results": {"notes": ["The anisotropic transition temperature is from equations that let the gap vary over the Fermi surface, and follow the density of states away from the Fermi level. At a quarter of that temperature, the middle 90% of the states at the Fermi level have gaps of 0.77 to 0.85 meV, a spread of 11% of their mean.", "With an eighth of the points on the mesh for the Fermi surface, λ comes out 5% higher, and the transition 0.8 K higher. The full mesh's density of states is within 3% of the converged one. There were 2 runs, in which the phonons' mesh, the k-points and the Fermi surface's mesh stood for supercells of the following widths. At 13, 38 and 102 Å, the softest phonons depended much on their interpolation, and λ was 0.71. The run at 16, 47 and 115 Å gave this result. At q = (0.5, 0.5, 0.5) in the reciprocal axes of the cell that is given, where a distortion would double the primitive cell, the phonons are merely interpolated, so an instability there could be missed. Correcting the interpolated phonons on a finer mesh of k-points moves λ by 16%, so it is rougher than usual."]}, "run_times": {"this_property": ["r²SCAN single point, 2 runs (13 atoms): 5 s (5×5×5 k-mesh) and 8 s (1,024 k-points) on 4 vCPUs (AMD EPYC).", "r²SCAN relaxation (13 atoms, 7×7×7 k-mesh, 3 steps): 6 s on 4 vCPUs (AMD EPYC).", "r²SCAN DFPT electron–phonon coupling with its ground state, Boltzmann resistivity and Eliashberg equations (13 atoms, 432 k-points, 16-point q-mesh, 8,192-point fine k- and q-mesh): 2.1 h on 16 vCPUs (Intel Xeon).", "r²SCAN DFPT electron–phonon coupling with its ground state, Boltzmann resistivity and Eliashberg equations (13 atoms, 9×9×9 k-mesh, 3×3×3 q-mesh, 22×22×22 fine k- and q-mesh): 37 min on 60 vCPUs (Intel Xeon).", "Together these used 71 vCPU-hours."]}}